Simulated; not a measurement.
{"formula": "PdCr2Se4", "space_group": "Fd-3m", "property": "orbital make-up of the electronic states", "method": {"name": "r²SCAN, with Löwdin's projections of the states", "program": "our DFT code", "known_error": "In our tests on 61 crystals, our DFT code and VASP agreed within 0.05 eV on a centre and 1 point on a share nine times in ten, but another choice of orbitals often changes a share by 10 to 60% of itself, and typically moves a centre by 0.1 eV, or by 0.3 for an early metal's d and 0.7 for a metal's p."}, "notes": ["Our DFT code projects the states on free atoms' orbitals, made orthogonal by Löwdin's method, and our own script averages over energy, so counts and shares are approximate.", "A shell's centre is the mean energy of the middle 80% of its filled states, over all its element's atoms, and its marks are the means around their 10% and 90% points. Its count includes its share of the bonds, so a formally empty shell has one too.", "Energies are from the Fermi level, and states are counted down to −12 eV, or −17 for Cr 3d and Se 4p. A shell may have gaps between its marks, so its centre is a mean and needn't be a level. Weight in a distant band can pull a mark far out, and the centre too.", "Densities of states are of both spins, and are converged to about 5%, except beside narrow peaks and in dips. Those at the Fermi level are averaged over about 0.1 eV, so beside a steep edge they take in its tail.", "The rest of the states lies in shells that aren't named, such as most elements' outer s, or in no orbital, as between the atoms. Most metals' empty p shells aren't projected on, so their neighbours' counts and shares take in part of that weight.", "These states are calculated without spin–orbit coupling, which would split Se 4p.", "The remaining notes are on the crystal's structure and ground state.", "Without a U, r²SCAN can turn an insulating sulfide or selenide with moments into a metal, as r²SCAN did GaV₄S₈ in our tests, though most such metals had no gap in HSE06 either.", "r²SCAN can give a metal moments that are too large, or that the real one lacks, and can choose the wrong order."], "structure": {"origin_choice": 2, "cell": {"a": 10.507}, "sites": [["Pd", "8a", 0.125, 0.125, 0.125], ["Cr", "16d", 0.5, 0.5, 0.5], ["Se", "32e", 0.2606, 0.2606, 0.2606]], "relaxed_in": "r²SCAN", "starting_structure": "a calculated one from the Alexandria database"}, "values": {"filled_shells": {"Pd 4d": {"electrons_per_atom": 9.0, "centre_eV": -2.41, "lower_mark_eV": -4.4, "upper_mark_eV": -0.6}, "Cr 3d": {"electrons_per_atom": 4.8, "centre_eV": -2.09, "lower_mark_eV": -4.8, "upper_mark_eV": -0.8}, "Se 4p": {"electrons_per_atom": 4.5, "centre_eV": -3.2, "lower_mark_eV": -5.1, "upper_mark_eV": -0.9}}, "states_at_the_fermi_level_per_eV_per_atom": 0.45, "mean_states_per_eV_per_atom_in_ranges_from_the_fermi_level": {"−1.5 to 0 eV": 0.98, "−0.3 to 0 eV": 0.59, "0 to 0.3 eV": 0.4, "0 to 1.5 eV": 0.2}, "shares_at_the_fermi_level_percent": {"Se 4p": 47, "Pd 4d": 28, "Cr 3d": 19, "the rest": 6}, "states_at_the_fermi_level_per_eV_per_atom_of_its_element": {"Pd 4d": 0.88, "Cr 3d": 0.31, "Se 4p": 0.37}}, "ground_state": {"method": "r²SCAN", "program": "our DFT code", "energy_above_hull_meV_per_atom": 72, "magnetic_order": "ferrimagnetic"}, "notes_on_the_results": {"notes": ["Within 1.5 eV of the Fermi level the density of states, per eV and atom and averaged over about 0.1 eV, is highest (1.98) at −1.30 eV. It stays above half of that from −2.03 to −1.07 eV, which reaches beyond those 1.5 eV. Within 1.5 eV of the Fermi level it is lowest (0.013) at +1.25 eV."]}, "run_times": {"this_property": ["Our DFT code, r²SCAN single point with density of states (14 atoms, 6×6×6 k-mesh, 11×11×11 k-mesh for the density of states, spin-polarised): 43 s on 16 vCPUs (AMD EPYC)."]}}